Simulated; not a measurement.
{"formula": "C12H20Cl2PdS2", "space_group": "P-1", "property": "refractive index and optical absorption", "method": {"name": "r²SCAN+rVV10 by independent particles, moved to HSE06's gap, without excitons, local fields, phonons or spin–orbit coupling", "program": "dft", "known_error": "In our tests on three crystals of molecules or rare-gas atoms the refractive index was 6 to 9% too high, partly because their relaxed cells are denser than the measured ones."}, "notes": ["If this gap lies between the filled and the empty d levels of Pd, excitations within that shell can absorb light far below it.", "The onsets rest on HSE06's gap, which is too narrow in such crystals, and leave out excitons, which lower a real edge and so take back much of that error, or reverse it. In our two tests, that gap lay 0.3 and 0.4 eV above the measured edge of absorption.", "Coordinates of k are in the reciprocal axes of the conventional cell.", "The remaining notes are on the crystal's structure and ground state.", "In a crystal of molecules, the gap in r²SCAN+rVV10 was typically 35 to 45% narrower than by G₀W₀ in our tests."], "structure": {"cell": {"a": 6.088, "b": 6.653, "c": 17.728, "alpha": 83.38, "beta": 80.08, "gamma": 81.72}, "sites": [["Pd", "1a", 0, 0, 0], ["Pd", "1h", 0.5, 0.5, 0.5], ["C", "2i", 0.035, 0.7668, 0.4343], ["C", "2i", 0.0285, 0.7731, 0.8328], ["C", "2i", 0.0859, 0.5581, 0.806], ["C", "2i", 0.1016, 0.5961, 0.379], ["C", "2i", 0.1997, 0.0164, 0.3314], ["C", "2i", 0.2134, 0.9119, 0.4122], ["C", "2i", 0.2355, 0.8854, 0.8117], ["C", "2i", 0.2566, 0.4426, 0.8569], ["C", "2i", 0.2675, 0.8444, 0.2763], ["C", "2i", 0.2959, 0.5965, 0.9092], ["C", "2i", 0.3178, 0.6473, 0.3274], ["C", "2i", 0.4102, 0.7693, 0.8609], ["H", "2i", 0.028, 0.409, 0.6562], ["H", "2i", 0.0639, 0.5195, 0.1862], ["H", "2i", 0.0328, 0.7039, 0.4939], ["H", "2i", 0.0285, 0.0918, 0.3301], ["H", "2i", 0.1264, 0.1413, 0.1819], ["H", "2i", 0.1297, 0.1484, 0.5713], ["H", "2i", 0.1304, 0.4462, 0.4102], ["H", "2i", 0.1334, 0.8267, 0.2448], ["H", "2i", 0.1567, 0.5703, 0.7448], ["H", "2i", 0.189, 0.3115, 0.891], ["H", "2i", 0.1924, 0.0438, 0.8251], ["H", "2i", 0.2243, 1.0124, 0.4551], ["H", "2i", 0.2959, 0.8849, 0.7498], ["H", "2i", 0.3136, 0.1328, 0.3175], ["H", "2i", 0.3711, 0.5304, 0.9591], ["H", "2i", 0.4164, 0.5208, 0.2983], ["H", "2i", 0.4173, 0.387, 0.8236], ["H", "2i", 0.4132, 0.8756, 0.2336], ["H", "2i", 0.4606, 0.8698, 0.8976], ["H", "2i", 0.4382, 0.2976, 0.1749], ["S", "2i", 0.0046, 0.7144, 0.9379], ["S", "2i", 0.4769, 0.7367, 0.3943], ["Cl", "2i", 0.2651, 0.8265, 0.0716], ["Cl", "2i", 0.3818, 0.751, 0.5838]], "relaxed_in": "r²SCAN+rVV10", "starting_structure": "a measured one from the Crystallography Open Database"}, "values": {"refractive_index_at_long_wavelengths": 1.81, "electronic_permittivity": 3.28, "refractive_index_at_589_nm": 1.85, "refractive_index_at_589_nm_by_polarisation": {"at 30° from a": 1.74, "at 49° from b": 1.9, "at 31° from c": 1.91}, "birefringence_at_long_wavelengths": 0.138, "birefringence_at_589_nm": 0.162, "abbe_number": 28, "onset_of_direct_absorption_at_1_per_μm_eV": 3.84, "onset_above_band_gap_eV": 0.45, "onset_of_direct_absorption_at_10_per_μm_eV": 4.34, "direct_absorption_at_589_nm_per_μm": 0, "efficiency_of_an_ideal_solar_cell_0.5_μm_thick_by_direct_absorption_percent": 0.3}, "ground_state": {"method": "r²SCAN+rVV10", "program": "dft", "energy_above_hull_meV_per_atom": 63, "magnetic_order": "none"}, "notes_on_the_results": {"notes": ["Every transition is moved up by 1.28 eV, which makes the least direct gap 3.50 eV, as in HSE06. The band gap in HSE06 is 3.38 eV, and without phonons nothing is absorbed between the two.", "The transition across r²SCAN+rVV10's least direct gap, at the zone-boundary point k = (0, 0.5, 0), is forbidden or nearly so: its Kane energy 2|p|²/m is under 0.01 eV. The first transition at that point whose mean Kane energy is 1 eV or more lies 0.83 eV higher.", "Direct absorption that is under 1 per μm, but can still matter in a thick piece, begins at the least direct gap of 3.50 eV.", "Some polarisation reaches 1 per μm at 3.81 eV, and at 5.46 eV all of them do, a spread of 1.66 eV. The first polarisation lies at 16° from b and the last at 19° from a, 73° apart. In between, the strongest absorption falls back to 0.12 per μm, at 4.98 eV.", "Up to 11 eV, the mean ε₂, smoothed by 0.1 eV, has peaks of 2.1 at 4.6 eV, 3.0 at 5.7 eV, 1.6 at 6.7 eV and 2.3 at 7.8 eV.", "The remaining notes are on the crystal's structure and ground state.", "Its volume ends 6% smaller than in the measured structure from which it began. The calculation leaves out thermal and zero-point expansion."]}, "run_times": {"this_property": ["HSE06 single point with band energies (74 atoms, 16 k-points, bands at 4 k-points): 64 s on 32 vCPUs (Intel Xeon).", "r²SCAN+rVV10 single point with independent-particle optics (74 atoms, 30 k-points, 295 bands, k·p interpolation between the k-points): 44 s on 16 vCPUs (AMD EPYC).", "r²SCAN+rVV10 single point with independent-particle optics (74 atoms, 30 k-points, 1 k-point for the optics, 105 empty bands): 28 s on 16 vCPUs (AMD EPYC).", "Together these used 53 vCPU-minutes."]}}